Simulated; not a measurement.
{"formula": "Cs3La2DySe6", "space_group": "C2/m", "property": "relaxed structure and formation energy", "method": {"name": "r²SCAN+rVV10", "program": "our DFT code"}, "notes": ["A learned potential took the relaxation's first steps, and DFT finished it. No distortion of lower symmetry was looked for, except any that an order of spins or orbitals brings, so the crystal may be unstable against one.", "The hull is built from a list of measured and predicted phases of these elements, in the same method. Most of those were relaxed by a learned potential and then loosely by DFT, which in a few left the potential's cell as it was.", "A label such as Cs1 counts that element's sites, in the structure's order.", "The formation energy is relative to bcc Cs, double hcp La, hcp Dy (taken without spin, though weak 5d moments would lower that metal by about 20 meV per atom in r²SCAN with 4f frozen) and trigonal Se.", "Our list of phases has no other structure of this formula, so none was compared.", "Dy is calculated as trivalent, with its 4f electrons held in the core, so their moment and levels are left out. Its PAW file is pslibrary's, regenerated with an added f projector that was set by agreement with VASP.", "Holding 4f in the core leaves false steps in formation energy from one lanthanide to the next. The energy above the hull mostly cancels these steps. A frozen 4f shell overstates the lanthanides' contraction. In our r²SCAN tests against measured cells, insulators' volumes were typically 2% too large with Pr or Nd and 1 to 2% too small with Dy to Tm, against 0.5% too large with Y, La or Lu.", "The gap in r²SCAN+rVV10 is usually too narrow, but the 4f levels that are left out, above all Pr's and Tb's, can really lie inside a wide gap, and make the real one narrower still."], "structure": {"cell": {"a": 7.57, "b": 13.111, "c": 8.693, "beta": 106.88}, "sites": [["Cs", "2a", 0, 0, 0], ["Cs", "4g", 0, 0.3307, 0], ["La", "4h", 0, 0.1664, 0.5], ["Dy", "2d", 0, 0.5, 0.5], ["Se", "4i", 0.2432, 0, 0.6917], ["Se", "8j", 0.2239, 0.3396, 0.6904]], "relaxed_in": "r²SCAN+rVV10", "before_relaxation": {"source": "a calculated one from the Alexandria database", "space_group": "C2/m", "cell": {"a": 7.659, "b": 13.264, "c": 8.763, "beta": 106.95}, "sites": [["Cs", "2a", 0, 0, 0], ["Cs", "4g", 0, 0.3316, 0], ["La", "4h", 0, 0.1665, 0.5], ["Dy", "2d", 0, 0.5, 0.5], ["Se", "4i", 0.2413, 0, 0.6894], ["Se", "8j", 0.2238, 0.339, 0.6885]]}}, "values": {"formation_energy_eV_per_atom": -2.072, "energy_above_hull_meV_per_atom": 7, "band_gap_eV": 2.35, "gap_is_direct": false, "least_direct_gap_eV": 2.58, "density_g_per_cm3": 5.28, "volume_Å3_per_atom": 34.4, "magnetic_order_without_4f_moments": "none", "dimensions_of_bonding": 3, "is_polar": false, "nearest_neighbours_Å": {"Dy–Se": 2.9, "La–Se": 3.02, "Cs–Se": 3.57}, "neighbours": {"Cs1": "6 Se (4 at 3.57 and 2 at 3.67 Å)", "Cs2": "6 Se (2 at 3.57, 2 at 3.59 and 2 at 3.65 Å)", "La": "6 Se at 3.02 Å [LaSe₆ octahedron, angles 83 to 95°]", "Dy": "6 Se at 2.90 Å [DySe₆ octahedron, angles 87 to 93°]", "Se1": "1 Dy at 2.90 Å, 2 La at 3.02 Å and 3 Cs (2 at 3.59 and 1 at 3.67 Å)", "Se2": "1 Dy at 2.90 Å, 2 La at 3.02 Å and 3 Cs (2 at 3.57 and 1 at 3.65 Å)"}, "lowest_mixture_of_other_formulas": [{"formula": "CsLaSe2", "space_group": "R-3m", "share_of_atoms": 0.667, "formation_energy_eV_per_atom": -2.095, "structure_is_by_analogy": true}, {"formula": "CsDySe2", "space_group": "P6_3/mmc", "share_of_atoms": 0.333, "formation_energy_eV_per_atom": -2.046, "structure_is_by_analogy": true}], "energy_above_that_mixture_meV_per_atom": 7}, "notes_on_the_results": {"notes": ["Through its 6 Se, La shares edges with 3 La and 3 Dy. Through its 6 Se, Dy shares edges with 6 La. That count leaves out Cs.", "No moments survive from a start with parallel spins.", "The band gap is indirect, from Γ to the zone-boundary point k = (0, 1, 0). The least direct gap lies at a point near k = (0.5, 0.34, −0.49). Here k is in the reciprocal axes of the conventional cell."], "on_the_method": {"known_error": "On compounds with a large volume per atom in our tests, it missed measured formation enthalpies by 0.06 eV per atom and volumes by 1.7% on average. Its competing phases and elements may have used any of our builds. Put on one zero, their energies agreed within 0.13 meV per atom in nine of ten, but about one magnetic run in fifty ended in another state."}}, "run_times": {"relaxation_and_ground_state": ["The learned potential PET-OMat, first guess at the structure, which DFT may not use (12 atoms): 13 s on 4 vCPUs (AMD EPYC).", "Our DFT code, r²SCAN+rVV10 single point (12 atoms, 3×3×3 k-mesh, spin-polarised): 48 s on 4 vCPUs (Intel Xeon).", "Our DFT code, r²SCAN+rVV10 single point (12 atoms, 100 k-points): 11 s on 16 vCPUs (Intel Xeon).", "Our DFT code, r²SCAN+rVV10 relaxation (12 atoms, 3×3×3 k-mesh, 5 steps): 9 s on 16 vCPUs (Intel Xeon).", "Our DFT code, r²SCAN+rVV10 single point with band energies, 3 runs (12 atoms, 3×3×3 k-mesh): from 16 s (bands at 33 k-points) to 17 s (bands at 73 k-points) on 16 vCPUs (Intel Xeon), summing to 49 s.", "Together these used 22 vCPU-minutes."]}}